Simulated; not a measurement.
{"material": "amorphous Er₀.₅Ga₀.₅O₀.₉₁N₀.₃₉ on 4H-SiC", "family": "amorphous insulators on GaN and silicon carbide", "design": {"channel": "4H-SiC", "host": "Er", "guest": "Ga", "share": 0.5, "nitrogen": 0.3}, "what": "one periodic stack of amorphous Er₀.₅Ga₀.₅O₀.₉₁N₀.₃₉ and 4H-SiC(0001), with two interfaces", "formula": "Er24Ga24C120H24N22O51Si120", "method": "Quenched from the melt with the learned potential PET-MAD, and partly relaxed in r²SCAN (our DFT code) with the channel's inner planes held. The barriers use this stack's line-up, HSE06 edges for the channel, and dielectric-dependent PBE0 edges for the vibrating glass. The channel is two mirrored halves, whose backs are capped with hydrogen and face each other across a gap.", "check_against_measurements": {"summary": "Barriers for holes were compared with 18 photoemission values from three groups, mostly of simple oxides on GaN. A change of insulator within one group's values was 0.63 eV off, against 1.03 eV for predicting no change, but among the metal oxides alone it was hardly better than predicting no change. Barriers for electrons failed the same check (1.6 eV off, no better than no change), and oxynitrides, the interface's own dipole and the other properties are unchecked.", "properties": {"barrier for holes": {"bar": "missed, with an error in a change of 0.63 eV, where 0.5 was allowed and predicting no change gives 1.03", "least_change_taken_as_resolved": "0.65 eV"}}, "failed": {"barrier for electrons": "an error in a change of 1.63 eV, against a bar of 0.50 and 1.60 for predicting no change"}}, "known_limit": "Against 12 measured cases on GaN and SiC, ten of this method's conduction edges were within about 0.8 eV, as often high as low. MgO's was about 3 eV too low, and that of an oxide of Al and Ti 1.5 eV too high. So a change in the barrier for electrons between insulators was no better than predicting none. Where our DFT code holds a lanthanide's 4f shell in the core, it uses pslibrary's PAW files with an added f projector. That projector was set by agreement with VASP, so a repeat in VASP isn't wholly independent.", "caveats": ["The learned potential treated Er as Y. DFT has Er with its 4f shell in the core, so the edges leave out any 4f levels.", "By our own rule, a cell is partly crystallised if its cations' strongest Bragg peak is over half a perfect crystal's. Glassy ones have 0.15 to 0.4 of it, and some lie between.", "The hybrid's gaps of these glasses can miss those of real films by about 2 eV either way. Silica's is 9.9 eV against a measured 8.9 (Afanas'ev and Stesmans, 2000), and MgO's barriers on GaN are 2.3 eV for holes and 0.1 for electrons, against a measured 1.2 and 2.8 (Supardan and colleagues, 2019)."], "quench_ps": 13.8, "partly_crystallised": false, "strongest_bragg_peak_of_the_cations": 0.261, "barriers_ev": {"electrons": -0.604, "holes": 1.186}, "r2scan_gap_at_one_k_point_ev": 1.426, "largest_force_left_ev_angstrom": 1.295, "structure_from_learned_potential": {"lattice_angstrom": [[9.228, 5.328, 0.0], [-9.228, 5.328, 0.0], [0.0, 0.0, 46.722]], "sites_fractional": [["Si", 0.996, 0.5059, 0.5863], ["Si", 0.1646, 0.8369, 0.5799], ["Si", 0.0064, 0.0081, 0.589], ["Si", 0.1671, 0.3419, 0.5865], ["Si", 0.3369, 0.6737, 0.5866], ["Si", 0.3334, 0.1816, 0.5892], ["Si", 0.5012, 0.5107, 0.587], ["Si", 0.6714, 0.8402, 0.5875], ["Si", 0.5035, 0.0044, 0.588], ["Si", 0.6676, 0.3387, 0.5873], ["Si", 0.8302, 0.6706, 0.5883], ["Si", 0.8376, 0.1711, 0.5878], ["C", 0.1676, 0.6704, 0.5728], ["C", 0.3345, 0.0074, 0.5754], ["C", 0.1678, 0.1742, 0.5736], ["C", 0.3332, 0.5066, 0.5728], ["C", 0.502, 0.8394, 0.5735], ["C", 0.5013, 0.3398, 0.5738], ["C", 0.6679, 0.6726, 0.5727], ["C", 0.8391, 0.0062, 0.5736], ["C", 0.6674, 0.1702, 0.5741], ["C", 0.8315, 0.5049, 0.5732], ["C", 0.9987, 0.8375, 0.5731], ["C", 0.0002, 0.3404, 0.5732], ["Si", 0.1667, 0.6664, 0.532], ["Si", 0.3341, 0.002, 0.5328], ["Si", 0.1666, 0.1682, 0.5333], ["Si", 0.3336, 0.5011, 0.5328], ["Si", 0.5011, 0.8345, 0.5331], ["Si", 0.5001, 0.3347, 0.5334], ["Si", 0.6669, 0.6674, 0.533], ["Si", 0.8347, 0.0012, 0.5335], ["Si", 0.667, 0.1668, 0.5333], ["Si", 0.8321, 0.5004, 0.5329], ["Si", 0.9985, 0.8339, 0.5324], ["Si", 0.9996, 0.3339, 0.5329], ["C", 0.1667, 0.5, 0.5193], ["C", 0.3333, 0.8333, 0.5193], ["C", 0.1667, 1.0, 0.5193], ["C", 0.3333, 0.3333, 0.5193], ["C", 0.5, 0.6667, 0.5193], ["C", 0.5, 0.1667, 0.5193], ["C", 0.6667, 0.5, 0.5193], ["C", 0.8333, 0.8333, 0.5193], ["C", 0.6667, 1.0, 0.5193], ["C", 0.8333, 0.3333, 0.5193], ["C", 0.0, 0.6667, 0.5193], ["C", 0.0, 0.1667, 0.5193], ["Si", 0.1667, 0.5, 0.4788], ["Si", 0.3333, 0.8333, 0.4788], ["Si", 0.1667, 1.0, 0.4788], ["Si", 0.3333, 0.3333, 0.4788], ["Si", 0.5, 0.6667, 0.4788], ["Si", 0.5, 0.1667, 0.4788], ["Si", 0.6667, 0.5, 0.4788], ["Si", 0.8333, 0.8333, 0.4788], ["Si", 0.6667, 1.0, 0.4788], ["Si", 0.8333, 0.3333, 0.4788], ["Si", 0.0, 0.6667, 0.4788], ["Si", 0.0, 0.1667, 0.4788], ["C", 0.1667, 0.6667, 0.4653], ["C", 0.3333, 0.0, 0.4653], ["C", 0.1667, 0.1667, 0.4653], ["C", 0.3333, 0.5, 0.4653], ["C", 0.5, 0.8333, 0.4653], ["C", 0.5, 0.3333, 0.4653], ["C", 0.6667, 0.6667, 0.4653], ["C", 0.8333, 0.0, 0.4653], ["C", 0.6667, 0.1667, 0.4653], ["C", 0.8333, 0.5, 0.4653], ["C", 0.0, 0.8333, 0.4653], ["C", 0.0, 0.3333, 0.4653], ["Si", 0.1667, 0.6667, 0.4249], ["Si", 0.3333, 0.0, 0.4249], ["Si", 0.1667, 0.1667, 0.4249], ["Si", 0.3333, 0.5, 0.4249], ["Si", 0.5, 0.8333, 0.4249], ["Si", 0.5, 0.3333, 0.4249], ["Si", 0.6667, 0.6667, 0.4249], ["Si", 0.8333, 0.0, 0.4249], ["Si", 0.6667, 0.1667, 0.4249], ["Si", 0.8333, 0.5, 0.4249], ["Si", 0.0, 0.8333, 0.4249], ["Si", 0.0, 0.3333, 0.4249], ["C", 1.0, 0.5, 0.4115], ["C", 0.1667, 0.8333, 0.4115], ["C", 0.0, 0.0, 0.4115], ["C", 0.1667, 0.3333, 0.4115], ["C", 0.3333, 0.6667, 0.4115], ["C", 0.3333, 0.1667, 0.4115], ["C", 0.5, 0.5, 0.4115], ["C", 0.6667, 0.8333, 0.4115], ["C", 0.5, 1.0, 0.4115], ["C", 0.6667, 0.3333, 0.4115], ["C", 0.8333, 0.6667, 0.4115], ["C", 0.8333, 0.1667, 0.4115], ["Si", 1.0, 0.5, 0.371], ["Si", 0.1667, 0.8333, 0.371], ["Si", 0.0, 0.0, 0.371], ["Si", 0.1667, 0.3333, 0.371], ["Si", 0.3333, 0.6667, 0.371], ["Si", 0.3333, 0.1667, 0.371], ["Si", 0.5, 0.5, 0.371], ["Si", 0.6667, 0.8333, 0.371], ["Si", 0.5, 1.0, 0.371], ["Si", 0.6667, 0.3333, 0.371], ["Si", 0.8333, 0.6667, 0.371], ["Si", 0.8333, 0.1667, 0.371], ["C", 0.1667, 0.6667, 0.3575], ["C", 0.3333, 0.0, 0.3575], ["C", 0.1667, 0.1667, 0.3575], ["C", 0.3333, 0.5, 0.3575], ["C", 0.5, 0.8333, 0.3575], ["C", 0.5, 0.3333, 0.3575], ["C", 0.6667, 0.6667, 0.3575], ["C", 0.8333, 0.0, 0.3575], ["C", 0.6667, 0.1667, 0.3575], ["C", 0.8333, 0.5, 0.3575], ["C", 0.0, 0.8333, 0.3575], ["C", 0.0, 0.3333, 0.3575], ["H", 0.1667, 0.6667, 0.3346], ["H", 0.3333, 0.0, 0.3346], ["H", 0.1667, 0.1667, 0.3346], ["H", 0.3333, 0.5, 0.3346], ["H", 0.5, 0.8333, 0.3346], ["H", 0.5, 0.3333, 0.3346], ["H", 0.6667, 0.6667, 0.3346], ["H", 0.8333, 0.0, 0.3346], ["H", 0.6667, 0.1667, 0.3346], ["H", 0.8333, 0.5, 0.3346], ["H", 0.0, 0.8333, 0.3346], ["H", 0.0, 0.3333, 0.3346], ["Si", 0.9962, 0.5014, 0.9996], ["Si", 0.165, 0.8334, 0.9983], ["Si", 0.9927, 0.9933, 0.0031], ["Si", 0.172, 0.3289, 0.9993], ["Si", 0.3266, 0.6581, 0.9994], ["Si", 0.3309, 0.164, 0.0004], ["Si", 0.5018, 0.5033, 0.0001], ["Si", 0.6679, 0.8336, 0.9991], ["Si", 0.4985, 0.9981, 0.0003], ["Si", 0.6654, 0.3307, 0.9992], ["Si", 0.83, 0.6628, 0.0002], ["Si", 0.8351, 0.1684, 0.9986], ["C", 0.1636, 0.6658, 0.0126], ["C", 0.3316, 0.9981, 0.0134], ["C", 0.1639, 0.1619, 0.0143], ["C", 0.3332, 0.4969, 0.0138], ["C", 0.497, 0.8288, 0.0122], ["C", 0.4994, 0.3331, 0.0126], ["C", 0.6671, 0.6678, 0.0135], ["C", 0.8291, 0.0003, 0.014], ["C", 0.6664, 0.1657, 0.0131], ["C", 0.8301, 0.4969, 0.0134], ["C", 0.9973, 0.8278, 0.0138], ["C", 0.0037, 0.3357, 0.0117], ["Si", 0.1661, 0.6666, 0.0534], ["Si", 0.3327, 0.9995, 0.0538], ["Si", 0.1665, 0.1663, 0.0543], ["Si", 0.3332, 0.4994, 0.0539], ["Si", 0.4995, 0.8323, 0.0533], ["Si", 0.5, 0.3333, 0.0535], ["Si", 0.6668, 0.6671, 0.0539], ["Si", 0.8319, 0.0002, 0.0541], ["Si", 0.6668, 0.1666, 0.0536], ["Si", 0.8328, 0.4994, 0.0539], ["Si", 0.9998, 0.8319, 0.054], ["Si", 0.0009, 0.334, 0.0531], ["C", 0.1667, 0.5, 0.0672], ["C", 0.3333, 0.8333, 0.0672], ["C", 0.1667, 1.0, 0.0672], ["C", 0.3333, 0.3333, 0.0672], ["C", 0.5, 0.6667, 0.0672], ["C", 0.5, 0.1667, 0.0672], ["C", 0.6667, 0.5, 0.0672], ["C", 0.8333, 0.8333, 0.0672], ["C", 0.6667, 1.0, 0.0672], ["C", 0.8333, 0.3333, 0.0672], ["C", 0.0, 0.6667, 0.0672], ["C", 0.0, 0.1667, 0.0672], ["Si", 0.1667, 0.5, 0.1078], ["Si", 0.3333, 0.8333, 0.1078], ["Si", 0.1667, 1.0, 0.1078], ["Si", 0.3333, 0.3333, 0.1078], ["Si", 0.5, 0.6667, 0.1078], ["Si", 0.5, 0.1667, 0.1078], ["Si", 0.6667, 0.5, 0.1078], ["Si", 0.8333, 0.8333, 0.1078], ["Si", 0.6667, 1.0, 0.1078], ["Si", 0.8333, 0.3333, 0.1078], ["Si", 0.0, 0.6667, 0.1078], ["Si", 0.0, 0.1667, 0.1078], ["C", 0.1667, 0.6667, 0.1213], ["C", 0.3333, 0.0, 0.1213], ["C", 0.1667, 0.1667, 0.1213], ["C", 0.3333, 0.5, 0.1213], ["C", 0.5, 0.8333, 0.1213], ["C", 0.5, 0.3333, 0.1213], ["C", 0.6667, 0.6667, 0.1213], ["C", 0.8333, 0.0, 0.1213], ["C", 0.6667, 0.1667, 0.1213], ["C", 0.8333, 0.5, 0.1213], ["C", 0.0, 0.8333, 0.1213], ["C", 0.0, 0.3333, 0.1213], ["Si", 0.1667, 0.6667, 0.1617], ["Si", 0.3333, 0.0, 0.1617], ["Si", 0.1667, 0.1667, 0.1617], ["Si", 0.3333, 0.5, 0.1617], ["Si", 0.5, 0.8333, 0.1617], ["Si", 0.5, 0.3333, 0.1617], ["Si", 0.6667, 0.6667, 0.1617], ["Si", 0.8333, 0.0, 0.1617], ["Si", 0.6667, 0.1667, 0.1617], ["Si", 0.8333, 0.5, 0.1617], ["Si", 0.0, 0.8333, 0.1617], ["Si", 0.0, 0.3333, 0.1617], ["C", 1.0, 0.5, 0.175], ["C", 0.1667, 0.8333, 0.175], ["C", 0.0, 0.0, 0.175], ["C", 0.1667, 0.3333, 0.175], ["C", 0.3333, 0.6667, 0.175], ["C", 0.3333, 0.1667, 0.175], ["C", 0.5, 0.5, 0.175], ["C", 0.6667, 0.8333, 0.175], ["C", 0.5, 1.0, 0.175], ["C", 0.6667, 0.3333, 0.175], ["C", 0.8333, 0.6667, 0.175], ["C", 0.8333, 0.1667, 0.175], ["Si", 1.0, 0.5, 0.2156], ["Si", 0.1667, 0.8333, 0.2156], ["Si", 0.0, 0.0, 0.2156], ["Si", 0.1667, 0.3333, 0.2156], ["Si", 0.3333, 0.6667, 0.2156], ["Si", 0.3333, 0.1667, 0.2156], ["Si", 0.5, 0.5, 0.2156], ["Si", 0.6667, 0.8333, 0.2156], ["Si", 0.5, 1.0, 0.2156], ["Si", 0.6667, 0.3333, 0.2156], ["Si", 0.8333, 0.6667, 0.2156], ["Si", 0.8333, 0.1667, 0.2156], ["C", 0.1667, 0.6667, 0.2291], ["C", 0.3333, 0.0, 0.2291], ["C", 0.1667, 0.1667, 0.2291], ["C", 0.3333, 0.5, 0.2291], ["C", 0.5, 0.8333, 0.2291], ["C", 0.5, 0.3333, 0.2291], ["C", 0.6667, 0.6667, 0.2291], ["C", 0.8333, 0.0, 0.2291], ["C", 0.6667, 0.1667, 0.2291], ["C", 0.8333, 0.5, 0.2291], ["C", 0.0, 0.8333, 0.2291], ["C", 0.0, 0.3333, 0.2291], ["H", 0.1667, 0.6667, 0.252], ["H", 0.3333, 0.0, 0.252], ["H", 0.1667, 0.1667, 0.252], ["H", 0.3333, 0.5, 0.252], ["H", 0.5, 0.8333, 0.252], ["H", 0.5, 0.3333, 0.252], ["H", 0.6667, 0.6667, 0.252], ["H", 0.8333, 0.0, 0.252], ["H", 0.6667, 0.1667, 0.252], ["H", 0.8333, 0.5, 0.252], ["H", 0.0, 0.8333, 0.252], ["H", 0.0, 0.3333, 0.252], ["N", 0.8356, 0.6815, 0.6243], ["Ga", 0.2538, 0.0518, 0.8213], ["O", 0.9839, 0.5122, 0.9629], ["N", 0.4756, 0.6817, 0.6911], ["O", 0.8399, 0.1785, 0.964], ["O", 0.5491, 0.9017, 0.9118], ["Er", 0.7126, 0.2035, 0.6534], ["O", 0.0602, 0.0294, 0.9155], ["N", 0.6229, 0.9953, 0.7585], ["N", 0.2258, 0.6714, 0.9106], ["Er", 0.9513, 0.332, 0.8217], ["N", 0.8409, 0.6418, 0.8429], ["Er", 0.8575, 0.8251, 0.9314], ["O", 0.7347, 0.1849, 0.8462], ["O", 0.0841, 0.8777, 0.8122], ["Er", 0.3227, 0.4725, 0.7114], ["Er", 0.1542, 0.5174, 0.6485], ["O", 0.4955, 0.0021, 0.6239], ["Er", 0.1164, 0.4394, 0.9377], ["Ga", 0.1075, 0.7156, 0.9328], ["Ga", 0.9118, 0.8414, 0.83], ["O", 0.8172, 0.6309, 0.7765], ["O", 0.1651, 0.3625, 0.839], ["O", 0.3311, 0.6794, 0.6217], ["O", 0.6073, 0.8613, 0.8183], ["O", 0.9996, 0.5254, 0.621], ["O", 0.1641, 0.3533, 0.6218], ["N", 0.8238, 0.8578, 0.6819], ["O", 0.7209, 0.3458, 0.8038], ["Er", 0.6232, 0.4985, 0.8852], ["Ga", 0.975, 0.3932, 0.7091], ["N", 0.1723, 0.8486, 0.9617], ["N", 0.3302, 0.1903, 0.6256], ["N", 0.4205, 0.353, 0.906], ["Ga", 0.4043, 0.2806, 0.7719], ["Ga", 0.3396, 0.0093, 0.9457], ["Ga", 0.3692, 0.8615, 0.8935], ["Er", 0.6719, 0.1238, 0.9319], ["Er", 0.7413, 0.2579, 0.7611], ["O", 0.9752, 0.9896, 0.7367], ["N", 0.3242, 0.1616, 0.963], ["O", 0.6509, 0.0195, 0.6812], ["Er", 0.916, 0.6118, 0.6579], ["O", 0.4968, 0.0032, 0.9652], ["Ga", 0.2737, 0.3607, 0.8089], ["O", 0.3095, 0.6305, 0.9649], ["O", 0.8345, 0.8739, 0.7918], ["O", 0.8942, 0.9671, 0.8527], ["Er", 0.2195, 0.5511, 0.8698], ["Er", 0.0602, 0.1539, 0.8791], ["O", 0.704, 0.5348, 0.685], ["Er", 0.0706, 0.2026, 0.7587], ["Ga", 0.8127, 0.4917, 0.9418], ["Ga", 0.4317, 0.9596, 0.7693], ["O", 0.3379, 0.7605, 0.7851], ["N", 0.3949, 0.7834, 0.8591], ["Er", 0.3002, 0.9949, 0.6454], ["N", 0.232, 0.175, 0.7943], ["Er", 0.7474, 0.987, 0.716], ["O", 0.6734, 0.335, 0.9637], ["N", 0.9883, 0.7344, 0.7197], ["Er", 0.5168, 0.8261, 0.6516], ["Ga", 0.8582, 0.5505, 0.8079], ["O", 0.8242, 0.6521, 0.9648], ["Er", 0.3761, 0.1684, 0.7112], ["Ga", 0.7971, 0.5736, 0.7235], ["Ga", 0.7311, 0.9818, 0.7908], ["Ga", 0.9404, 0.619, 0.874], ["Er", 0.5215, 0.3821, 0.6497], ["N", 0.8351, 0.1304, 0.8971], ["O", 0.231, 0.1029, 0.8582], ["O", 0.9038, 0.2192, 0.7295], ["Ga", 0.5873, 0.2068, 0.8293], ["O", 0.4704, 0.4537, 0.7952], ["O", 0.4932, 0.5167, 0.6212], ["O", 0.8288, 0.4227, 0.7292], ["N", 0.1909, 0.3165, 0.9624], ["Ga", 0.9909, 0.8974, 0.7022], ["O", 0.6756, 0.8301, 0.9639], ["Er", 0.0162, 0.8465, 0.7663], ["O", 0.1247, 0.3735, 0.6865], ["O", 0.7402, 0.3559, 0.9083], ["Ga", 0.3909, 0.3461, 0.9447], ["O", 0.174, 0.0169, 0.6855], ["O", 0.5226, 0.2341, 0.7522], ["O", 0.2876, 0.9432, 0.7436], ["O", 0.1756, 0.7366, 0.6666], ["O", 0.1975, 0.4234, 0.7794], ["O", 0.9771, 0.9816, 0.9685], ["O", 0.6715, 0.3408, 0.6227], ["O", 0.5338, 0.2913, 0.8572], ["Ga", 0.6494, 0.6795, 0.6923], ["Ga", 0.425, 0.8544, 0.8226], ["Er", 0.6347, 0.6642, 0.7789], ["Ga", 0.8395, 0.8538, 0.6391], ["N", 0.4283, 0.0345, 0.8106], ["O", 0.6567, 0.633, 0.7333], ["O", 0.9722, 0.4656, 0.8645], ["O", 0.152, 0.3727, 0.8982], ["N", 0.6768, 0.8473, 0.6233], ["Er", 0.6754, 0.9079, 0.8721], ["Er", 0.4996, 0.7059, 0.9341], ["Er", 0.2042, 0.7616, 0.7123], ["O", 0.1552, 0.5539, 0.7321], ["O", 0.5078, 0.5148, 0.9647], ["O", 0.9048, 0.4068, 0.6734], ["O", 0.2998, 0.2923, 0.7397], ["N", 0.0122, 0.5272, 0.797], ["N", 0.0198, 0.0037, 0.6255], ["Er", 0.1482, 0.1947, 0.6534], ["O", 0.8861, 0.1698, 0.7887], ["N", 0.9252, 0.6551, 0.9128], ["Ga", 0.8213, 0.281, 0.8813], ["O", 0.8442, 0.1826, 0.6223], ["Ga", 0.3841, 0.1815, 0.8852], ["Ga", 0.1715, 0.5828, 0.7747], ["Ga", 0.1304, 0.1244, 0.9493], ["N", 0.6639, 0.7174, 0.9008], ["N", 0.396, 0.0396, 0.9071], ["O", 0.4841, 0.1575, 0.673], ["O", 0.3565, 0.3291, 0.683]]}, "structure_after_r2scan": {"lattice_angstrom": [[9.228, 5.328, 0.0], [-9.228, 5.328, 0.0], [0.0, 0.0, 46.722]], "sites_fractional": [["Si", 0.9952, 0.5019, 0.5859], ["Si", 0.163, 0.8342, 0.579], ["Si", 0.0038, 0.0055, 0.5888], ["Si", 0.1665, 0.3381, 0.5866], ["Si", 0.336, 0.6704, 0.5867], ["Si", 0.3323, 0.1762, 0.5895], ["Si", 0.5008, 0.506, 0.5877], ["Si", 0.671, 0.8365, 0.5879], ["Si", 0.503, 0.0008, 0.5881], ["Si", 0.6665, 0.3361, 0.5878], ["Si", 0.8315, 0.6687, 0.5885], ["Si", 0.8356, 0.1684, 0.5876], ["C", 0.1668, 0.668, 0.573], ["C", 0.3339, 0.0039, 0.5757], ["C", 0.1676, 0.1714, 0.5738], ["C", 0.3333, 0.5037, 0.5733], ["C", 0.5015, 0.8362, 0.5738], ["C", 0.5002, 0.3363, 0.5742], ["C", 0.6673, 0.6691, 0.5733], ["C", 0.8367, 0.0033, 0.5735], ["C", 0.666, 0.1681, 0.5743], ["C", 0.8309, 0.502, 0.5735], ["C", 0.9978, 0.8358, 0.5729], ["C", 1.0, 0.3373, 0.5733], ["Si", 0.1665, 0.6659, 0.5319], ["Si", 0.3338, 0.0013, 0.5325], ["Si", 0.1667, 0.1679, 0.5333], ["Si", 0.3338, 0.5007, 0.533], ["Si", 0.5013, 0.8339, 0.5332], ["Si", 0.4999, 0.3342, 0.5335], ["Si", 0.6667, 0.6667, 0.5333], ["Si", 0.8343, 0.0007, 0.5334], ["Si", 0.6667, 0.1665, 0.5334], ["Si", 0.8317, 0.4998, 0.5331], ["Si", 0.9983, 0.8335, 0.5322], ["Si", 0.9995, 0.3332, 0.5329], ["C", 0.1667, 0.5, 0.5193], ["C", 0.3333, 0.8333, 0.5193], ["C", 0.1667, 1.0, 0.5193], ["C", 0.3333, 0.3333, 0.5193], ["C", 0.5, 0.6667, 0.5193], ["C", 0.5, 0.1667, 0.5193], ["C", 0.6667, 0.5, 0.5193], ["C", 0.8333, 0.8333, 0.5193], ["C", 0.6667, 1.0, 0.5193], ["C", 0.8333, 0.3333, 0.5193], ["C", 0.0, 0.6667, 0.5193], ["C", 0.0, 0.1667, 0.5193], ["Si", 0.1667, 0.5, 0.4788], ["Si", 0.3333, 0.8333, 0.4788], ["Si", 0.1667, 1.0, 0.4788], ["Si", 0.3333, 0.3333, 0.4788], ["Si", 0.5, 0.6667, 0.4788], ["Si", 0.5, 0.1667, 0.4788], ["Si", 0.6667, 0.5, 0.4788], ["Si", 0.8333, 0.8333, 0.4788], ["Si", 0.6667, 1.0, 0.4788], ["Si", 0.8333, 0.3333, 0.4788], ["Si", 0.0, 0.6667, 0.4788], ["Si", 0.0, 0.1667, 0.4788], ["C", 0.1667, 0.6667, 0.4653], ["C", 0.3333, 0.0, 0.4653], ["C", 0.1667, 0.1667, 0.4653], ["C", 0.3333, 0.5, 0.4653], ["C", 0.5, 0.8333, 0.4653], ["C", 0.5, 0.3333, 0.4653], ["C", 0.6667, 0.6667, 0.4653], ["C", 0.8333, 0.0, 0.4653], ["C", 0.6667, 0.1667, 0.4653], ["C", 0.8333, 0.5, 0.4653], ["C", 0.0, 0.8333, 0.4653], ["C", 0.0, 0.3333, 0.4653], ["Si", 0.1667, 0.6667, 0.4249], ["Si", 0.3333, 0.0, 0.4249], ["Si", 0.1667, 0.1667, 0.4249], ["Si", 0.3333, 0.5, 0.4249], ["Si", 0.5, 0.8333, 0.4249], ["Si", 0.5, 0.3333, 0.4249], ["Si", 0.6667, 0.6667, 0.4249], ["Si", 0.8333, 0.0, 0.4249], ["Si", 0.6667, 0.1667, 0.4249], ["Si", 0.8333, 0.5, 0.4249], ["Si", 0.0, 0.8333, 0.4249], ["Si", 0.0, 0.3333, 0.4249], ["C", 1.0, 0.5, 0.4115], ["C", 0.1667, 0.8333, 0.4115], ["C", 0.0, 0.0, 0.4115], ["C", 0.1667, 0.3333, 0.4115], ["C", 0.3333, 0.6667, 0.4115], ["C", 0.3333, 0.1667, 0.4115], ["C", 0.5, 0.5, 0.4115], ["C", 0.6667, 0.8333, 0.4115], ["C", 0.5, 1.0, 0.4115], ["C", 0.6667, 0.3333, 0.4115], ["C", 0.8333, 0.6667, 0.4115], ["C", 0.8333, 0.1667, 0.4115], ["Si", 1.0, 0.5, 0.371], ["Si", 0.1667, 0.8333, 0.371], ["Si", 0.0, 0.0, 0.371], ["Si", 0.1667, 0.3333, 0.371], ["Si", 0.3333, 0.6667, 0.371], ["Si", 0.3333, 0.1667, 0.371], ["Si", 0.5, 0.5, 0.371], ["Si", 0.6667, 0.8333, 0.371], ["Si", 0.5, 1.0, 0.371], ["Si", 0.6667, 0.3333, 0.371], ["Si", 0.8333, 0.6667, 0.371], ["Si", 0.8333, 0.1667, 0.371], ["C", 0.1667, 0.6667, 0.3575], ["C", 0.3333, 0.0, 0.3575], ["C", 0.1667, 0.1667, 0.3575], ["C", 0.3333, 0.5, 0.3575], ["C", 0.5, 0.8333, 0.3575], ["C", 0.5, 0.3333, 0.3575], ["C", 0.6667, 0.6667, 0.3575], ["C", 0.8333, 0.0, 0.3575], ["C", 0.6667, 0.1667, 0.3575], ["C", 0.8333, 0.5, 0.3575], ["C", 0.0, 0.8333, 0.3575], ["C", 0.0, 0.3333, 0.3575], ["H", 0.1667, 0.6667, 0.3346], ["H", 0.3333, 0.0, 0.3346], ["H", 0.1667, 0.1667, 0.3346], ["H", 0.3333, 0.5, 0.3346], ["H", 0.5, 0.8333, 0.3346], ["H", 0.5, 0.3333, 0.3346], ["H", 0.6667, 0.6667, 0.3346], ["H", 0.8333, 0.0, 0.3346], ["H", 0.6667, 0.1667, 0.3346], ["H", 0.8333, 0.5, 0.3346], ["H", 0.0, 0.8333, 0.3346], ["H", 0.0, 0.3333, 0.3346], ["Si", 0.0005, 0.5017, 0.0001], ["Si", 0.1669, 0.8331, 0.998], ["Si", 0.9961, 0.9953, 0.0022], ["Si", 0.1691, 0.3279, 0.9994], ["Si", 0.3319, 0.6622, 0.9977], ["Si", 0.3327, 0.1635, 0.0006], ["Si", 0.5001, 0.5011, 0.0007], ["Si", 0.6698, 0.8334, 0.9989], ["Si", 0.5009, 0.9987, 0.0003], ["Si", 0.6639, 0.3322, 0.0003], ["Si", 0.8318, 0.6638, 0.0004], ["Si", 0.8368, 0.1707, 0.9988], ["C", 0.1673, 0.6668, 0.0121], ["C", 0.3333, 0.9977, 0.0132], ["C", 0.166, 0.162, 0.0142], ["C", 0.3328, 0.4985, 0.0132], ["C", 0.5002, 0.8307, 0.012], ["C", 0.4987, 0.3325, 0.0134], ["C", 0.6673, 0.6669, 0.0135], ["C", 0.8318, 0.0014, 0.0133], ["C", 0.6676, 0.1671, 0.0128], ["C", 0.8323, 0.4972, 0.0133], ["C", 0.9993, 0.8294, 0.0135], ["C", 0.0031, 0.3357, 0.0126], ["Si", 0.167, 0.6668, 0.0532], ["Si", 0.3327, 0.9991, 0.0537], ["Si", 0.1668, 0.1661, 0.0542], ["Si", 0.333, 0.4999, 0.0535], ["Si", 0.4999, 0.8323, 0.0531], ["Si", 0.4995, 0.333, 0.054], ["Si", 0.6667, 0.6672, 0.0538], ["Si", 0.8323, 0.0002, 0.0537], ["Si", 0.6671, 0.1668, 0.0536], ["Si", 0.8332, 0.4994, 0.0539], ["Si", 0.0002, 0.8323, 0.0538], ["Si", 0.0008, 0.3341, 0.0534], ["C", 0.1667, 0.5, 0.0672], ["C", 0.3333, 0.8333, 0.0672], ["C", 0.1667, 1.0, 0.0672], ["C", 0.3333, 0.3333, 0.0672], ["C", 0.5, 0.6667, 0.0672], ["C", 0.5, 0.1667, 0.0672], ["C", 0.6667, 0.5, 0.0672], ["C", 0.8333, 0.8333, 0.0672], ["C", 0.6667, 1.0, 0.0672], ["C", 0.8333, 0.3333, 0.0672], ["C", 0.0, 0.6667, 0.0672], ["C", 0.0, 0.1667, 0.0672], ["Si", 0.1667, 0.5, 0.1078], ["Si", 0.3333, 0.8333, 0.1078], ["Si", 0.1667, 1.0, 0.1078], ["Si", 0.3333, 0.3333, 0.1078], ["Si", 0.5, 0.6667, 0.1078], ["Si", 0.5, 0.1667, 0.1078], ["Si", 0.6667, 0.5, 0.1078], ["Si", 0.8333, 0.8333, 0.1078], ["Si", 0.6667, 1.0, 0.1078], ["Si", 0.8333, 0.3333, 0.1078], ["Si", 0.0, 0.6667, 0.1078], ["Si", 0.0, 0.1667, 0.1078], ["C", 0.1667, 0.6667, 0.1213], ["C", 0.3333, 0.0, 0.1213], ["C", 0.1667, 0.1667, 0.1213], ["C", 0.3333, 0.5, 0.1213], ["C", 0.5, 0.8333, 0.1213], ["C", 0.5, 0.3333, 0.1213], ["C", 0.6667, 0.6667, 0.1213], ["C", 0.8333, 0.0, 0.1213], ["C", 0.6667, 0.1667, 0.1213], ["C", 0.8333, 0.5, 0.1213], ["C", 0.0, 0.8333, 0.1213], ["C", 0.0, 0.3333, 0.1213], ["Si", 0.1667, 0.6667, 0.1617], ["Si", 0.3333, 0.0, 0.1617], ["Si", 0.1667, 0.1667, 0.1617], ["Si", 0.3333, 0.5, 0.1617], ["Si", 0.5, 0.8333, 0.1617], ["Si", 0.5, 0.3333, 0.1617], ["Si", 0.6667, 0.6667, 0.1617], ["Si", 0.8333, 0.0, 0.1617], ["Si", 0.6667, 0.1667, 0.1617], ["Si", 0.8333, 0.5, 0.1617], ["Si", 0.0, 0.8333, 0.1617], ["Si", 0.0, 0.3333, 0.1617], ["C", 1.0, 0.5, 0.175], ["C", 0.1667, 0.8333, 0.175], ["C", 0.0, 0.0, 0.175], ["C", 0.1667, 0.3333, 0.175], ["C", 0.3333, 0.6667, 0.175], ["C", 0.3333, 0.1667, 0.175], ["C", 0.5, 0.5, 0.175], ["C", 0.6667, 0.8333, 0.175], ["C", 0.5, 1.0, 0.175], ["C", 0.6667, 0.3333, 0.175], ["C", 0.8333, 0.6667, 0.175], ["C", 0.8333, 0.1667, 0.175], ["Si", 1.0, 0.5, 0.2156], ["Si", 0.1667, 0.8333, 0.2156], ["Si", 0.0, 0.0, 0.2156], ["Si", 0.1667, 0.3333, 0.2156], ["Si", 0.3333, 0.6667, 0.2156], ["Si", 0.3333, 0.1667, 0.2156], ["Si", 0.5, 0.5, 0.2156], ["Si", 0.6667, 0.8333, 0.2156], ["Si", 0.5, 1.0, 0.2156], ["Si", 0.6667, 0.3333, 0.2156], ["Si", 0.8333, 0.6667, 0.2156], ["Si", 0.8333, 0.1667, 0.2156], ["C", 0.1667, 0.6667, 0.2291], ["C", 0.3333, 0.0, 0.2291], ["C", 0.1667, 0.1667, 0.2291], ["C", 0.3333, 0.5, 0.2291], ["C", 0.5, 0.8333, 0.2291], ["C", 0.5, 0.3333, 0.2291], ["C", 0.6667, 0.6667, 0.2291], ["C", 0.8333, 0.0, 0.2291], ["C", 0.6667, 0.1667, 0.2291], ["C", 0.8333, 0.5, 0.2291], ["C", 0.0, 0.8333, 0.2291], ["C", 0.0, 0.3333, 0.2291], ["H", 0.1667, 0.6667, 0.252], ["H", 0.3333, 0.0, 0.252], ["H", 0.1667, 0.1667, 0.252], ["H", 0.3333, 0.5, 0.252], ["H", 0.5, 0.8333, 0.252], ["H", 0.5, 0.3333, 0.252], ["H", 0.6667, 0.6667, 0.252], ["H", 0.8333, 0.0, 0.252], ["H", 0.6667, 0.1667, 0.252], ["H", 0.8333, 0.5, 0.252], ["H", 0.0, 0.8333, 0.252], ["H", 0.0, 0.3333, 0.252], ["N", 0.844, 0.681, 0.6246], ["Ga", 0.2789, 0.0529, 0.8211], ["O", 0.994, 0.51, 0.9629], ["N", 0.4886, 0.6755, 0.6913], ["O", 0.8446, 0.1893, 0.9638], ["O", 0.5447, 0.8701, 0.912], ["Er", 0.7008, 0.1874, 0.6521], ["O", 0.0891, 0.031, 0.9155], ["N", 0.6161, 0.9992, 0.7551], ["N", 0.1874, 0.6801, 0.9006], ["Er", 0.9705, 0.3286, 0.8201], ["N", 0.8833, 0.6305, 0.8503], ["Er", 0.8799, 0.825, 0.9326], ["O", 0.754, 0.1646, 0.846], ["O", 0.1016, 0.881, 0.8133], ["Er", 0.3235, 0.4706, 0.7113], ["Er", 0.1528, 0.5099, 0.6478], ["O", 0.4965, 0.9958, 0.6242], ["Er", 0.0565, 0.3702, 0.937], ["Ga", 0.1027, 0.6969, 0.9352], ["Ga", 0.9633, 0.8257, 0.841], ["O", 0.8316, 0.6531, 0.788], ["O", 0.1732, 0.3427, 0.8416], ["O", 0.3287, 0.6742, 0.622], ["O", 0.6213, 0.8379, 0.8113], ["O", 0.9997, 0.5174, 0.6209], ["O", 0.1641, 0.3458, 0.6221], ["N", 0.8286, 0.8519, 0.684], ["O", 0.7455, 0.3438, 0.8044], ["Er", 0.6869, 0.5235, 0.886], ["Ga", 0.9592, 0.3596, 0.7061], ["N", 0.1768, 0.8451, 0.9608], ["N", 0.3303, 0.1801, 0.6263], ["N", 0.4811, 0.3641, 0.9068], ["Ga", 0.4125, 0.2913, 0.7707], ["Ga", 0.344, 0.0034, 0.9445], ["Ga", 0.3797, 0.8548, 0.8912], ["Er", 0.672, 0.0906, 0.9315], ["Er", 0.7309, 0.2479, 0.7613], ["O", 0.0522, 0.0138, 0.7345], ["N", 0.3336, 0.1614, 0.9627], ["O", 0.6433, 0.0049, 0.6795], ["Er", 0.9126, 0.5926, 0.6567], ["O", 0.503, 0.0073, 0.9652], ["Ga", 0.2781, 0.3456, 0.8102], ["O", 0.3292, 0.6508, 0.9628], ["O", 0.8382, 0.8953, 0.7729], ["O", 0.9172, 0.952, 0.855], ["Er", 0.2316, 0.5312, 0.8703], ["Er", 0.0834, 0.1477, 0.8794], ["O", 0.7102, 0.5242, 0.6845], ["Er", 0.0644, 0.1876, 0.7587], ["Ga", 0.8143, 0.4774, 0.943], ["Ga", 0.4299, 0.9483, 0.7693], ["O", 0.3516, 0.7526, 0.7852], ["N", 0.4231, 0.7702, 0.8588], ["Er", 0.3118, 0.9938, 0.6479], ["N", 0.2478, 0.1687, 0.7939], ["Er", 0.7285, 0.9693, 0.7149], ["O", 0.6556, 0.3412, 0.9641], ["N", 0.9869, 0.724, 0.723], ["Er", 0.5149, 0.811, 0.6514], ["Ga", 0.8807, 0.5501, 0.8126], ["O", 0.8297, 0.6528, 0.9653], ["Er", 0.3522, 0.1535, 0.7127], ["Ga", 0.8018, 0.5562, 0.7224], ["Ga", 0.7308, 0.98, 0.7848], ["Ga", 0.9999, 0.6103, 0.88], ["Er", 0.5164, 0.3709, 0.6513], ["N", 0.8552, 0.1084, 0.8992], ["O", 0.2625, 0.109, 0.8587], ["O", 0.9021, 0.1912, 0.7268], ["Ga", 0.6125, 0.1984, 0.8296], ["O", 0.4707, 0.4588, 0.7949], ["O", 0.4935, 0.5057, 0.6222], ["O", 0.8441, 0.4117, 0.7299], ["N", 0.1716, 0.3104, 0.9634], ["Ga", 0.9994, 0.8892, 0.7031], ["O", 0.68, 0.8292, 0.9634], ["Er", 0.0181, 0.8497, 0.7681], ["O", 0.1272, 0.3817, 0.6867], ["O", 0.779, 0.3233, 0.9139], ["Ga", 0.466, 0.3389, 0.9451], ["O", 0.1748, 0.0019, 0.6827], ["O", 0.5263, 0.2424, 0.7499], ["O", 0.2921, 0.9352, 0.7427], ["O", 0.1621, 0.7105, 0.669], ["O", 0.1728, 0.3936, 0.7845], ["O", 0.99, 0.9881, 0.9674], ["O", 0.6675, 0.3363, 0.6235], ["O", 0.5766, 0.2952, 0.8578], ["Ga", 0.6584, 0.6693, 0.6946], ["Ga", 0.4448, 0.8379, 0.8218], ["Er", 0.6487, 0.669, 0.7801], ["Ga", 0.8412, 0.8483, 0.6402], ["N", 0.4486, 0.0264, 0.8109], ["O", 0.6631, 0.6088, 0.7352], ["O", 0.9872, 0.4332, 0.8656], ["O", 0.1795, 0.3715, 0.9011], ["N", 0.6768, 0.8401, 0.6239], ["Er", 0.6933, 0.8913, 0.8747], ["Er", 0.5136, 0.6806, 0.9354], ["Er", 0.1965, 0.7438, 0.7147], ["O", 0.1837, 0.5584, 0.7356], ["O", 0.5067, 0.5051, 0.9652], ["O", 0.8876, 0.3816, 0.6718], ["O", 0.3007, 0.3015, 0.7402], ["N", 0.0408, 0.5402, 0.8022], ["N", 0.0149, 0.0025, 0.6251], ["Er", 0.1511, 0.1854, 0.6521], ["O", 0.8796, 0.1716, 0.7865], ["N", 0.9093, 0.6257, 0.9147], ["Ga", 0.8359, 0.2549, 0.8814], ["O", 0.8382, 0.1767, 0.622], ["Ga", 0.4257, 0.1918, 0.8851], ["Ga", 0.1826, 0.5741, 0.7765], ["Ga", 0.1503, 0.1373, 0.9489], ["N", 0.6913, 0.719, 0.9016], ["N", 0.4237, 0.0387, 0.9069], ["O", 0.4785, 0.1518, 0.675], ["O", 0.3468, 0.3179, 0.6833]]}, "definitions": "The barrier for holes is the channel's valence edge less the insulator's, and that for electrons is the insulator's conduction edge less the channel's. By our own rule, the glass's valence edge passes over one filled level for every 20 anions, which in oxides usually puts it 0.2 to 0.7 eV under the highest, and with nitrogen can put it further. Its conduction edge passes over up to as many empty levels that are spread over fewer than ten atoms.", "run_times": ["r²SCAN and HSE06 on the channel's crystal in our DFT code (8 atoms): 8 s on 16 vCPUs (Intel Xeon).", "melt, quench and vibrations of the glass with PET-MAD, 6 runs (115 atoms): 1,894 to 1,980 s each on 4 vCPUs (AMD EPYC).", "r²SCAN relaxation of the glass in our DFT code, 6 runs (115 atoms): 188 to 830 s each on 16 vCPUs (AMD EPYC, Intel Xeon).", "levels of the glass in our DFT code, once with HSE06 and twice with dielectric-dependent PBE0, 6 runs (115 atoms): 333 to 628 s each on 16 vCPUs (AMD EPYC, Intel Xeon).", "melt and quench of the insulator on the channel with PET-MAD, 10 runs (289 atoms): 849 to 2,243 s each on 16 vCPUs (AMD EPYC, Intel Xeon).", "r²SCAN relaxation of the stack in our DFT code, 10 runs (385 atoms): 232 to 567 s each on 16 vCPUs (AMD EPYC, Intel Xeon)."]}